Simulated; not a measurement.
{"formula": "Cs2Sc2TeSe3", "space_group": "P3m1", "property": "refractive index and optical absorption", "method": {"name": "r²SCAN+rVV10 by independent particles, moved to HSE06's gap, without excitons, local fields, phonons or spin–orbit coupling", "program": "dft", "known_error": "In our tests on 54 crystals with direct gaps over 1.2 eV, it missed the refractive index measured below the gap by 3% on average, while Abbe numbers were about a quarter too high, and absorption near the edge was often only half the measured."}, "notes": ["If p, d or f levels of Te form a band edge, spin–orbit coupling mixes them, which can brighten a weak or forbidden transition, though not one that parity forbids, and can shrink the spread between polarisations.", "The onsets share the error of HSE06's gap. In our tests on 150 semiconductors to which it gave 1 to 4 eV, HSE06 missed the measured gap by 0.3 eV on average, and was up to about 1 eV too narrow in ionic ones.", "The remaining notes are on the crystal's structure and ground state.", "Without spin–orbit coupling, a narrow gap in r²SCAN+rVV10 of a compound of Sb, Te, Hg or Tl can be too wide as well as too narrow.", "With spin–orbit coupling a gap in r²SCAN+rVV10 is usually too narrow, so it needn't be nearer the real one than the gap without."], "caution": "Some of these results are doubtful; see the notes after them.", "structure": {"cell": {"a": 4.083, "c": 16.743}, "sites": [["Cs", "1a", 0, 0, 0], ["Cs", "1b", "1/3", "2/3", 0.4861], ["Sc", "1c", "2/3", "1/3", 0.2433], ["Sc", "1c", "2/3", "1/3", 0.7586], ["Te", "1a", 0, 0, 0.6562], ["Se", "1a", 0, 0, 0.3295], ["Se", "1b", "1/3", "2/3", 0.1574], ["Se", "1b", "1/3", "2/3", 0.8431]], "relaxed_in": "r²SCAN+rVV10", "starting_structure": "a calculated one from the Open Quantum Materials Database"}, "values": {"refractive_index_at_long_wavelengths": 2.5, "electronic_permittivity": 6.27, "refractive_index_at_589_nm": 2.85, "refractive_index_at_589_nm_by_polarisation": {"across c": 2.96, "along c": 2.6}, "birefringence_at_long_wavelengths": 0.144, "birefringence_at_589_nm": 0.361, "abbe_number": null, "onset_of_direct_absorption_at_1_per_μm_eV": 2.32, "onset_above_band_gap_eV": 0.96, "onset_of_direct_absorption_at_10_per_μm_eV": 2.59, "direct_absorption_at_589_nm_per_μm": 0.0076, "efficiency_of_an_ideal_solar_cell_0.5_μm_thick_by_direct_absorption_percent": 8.5}, "ground_state": {"method": "r²SCAN+rVV10", "program": "dft", "energy_above_hull_meV_per_atom": 12, "magnetic_order": "none"}, "notes_on_the_results": {"notes": ["Every transition is moved up by 0.57 eV, which makes the least direct gap 2.08 eV, as in HSE06. The band gap in HSE06 is 1.36 eV, and without phonons nothing is absorbed between the two.", "The transition across r²SCAN+rVV10's least direct gap, at Γ, is forbidden or nearly so: its Kane energy 2|p|²/m is under 0.01 eV. The first transition at that point whose mean Kane energy is 1 eV or more lies 0.26 eV higher.", "Some polarisation reaches 1 per μm at 2.31 eV, and at 2.87 eV all of them do, a spread of 0.56 eV. By axis, it is first reached at 2.31 eV across c and 2.87 eV along c.", "Up to 9 eV, the mean ε₂, smoothed by 0.1 eV, has peaks of 5.5 at 3.6 eV, 7.8 at 5.1 eV and 6.4 at 6.4 eV.", "Light of 589 nm lies above the direct gap, so the index there is the real part of a complex one, which we haven't tested and which can change fast with the wavelength. The mean index rises by 0.3634 from 656 to 486 nm, for an Abbe number of 5.1, which doesn't count, since the crystal absorbs at or near those wavelengths.", "Sunlight (AM1.5G) offers 34.5 mA/cm² above the band gap of 1.36 eV, of which a film 500 nm thick on a mirror, with no reflection at its front, absorbs 9.1 by direct transitions. With only the radiative loss of a perfect absorber with that gap, a film's efficiency would be 8.5%. With so indirect a gap a real film also absorbs with a phonon's help, as silicon does, and could be far more efficient.", "Spin–orbit coupling, which is left out, narrows the least direct gap by 0.27 eV, and may move the onsets by as much. The absorption at 589 nm could then be much stronger."]}, "run_times": {"this_property": ["HSE06 single point with band energies (8 atoms, 98 k-points, bands at 2 k-points): 78 s on 16 vCPUs (Intel Xeon).", "r²SCAN+rVV10 single point with independent-particle optics (8 atoms, 225 k-points, 105 bands, k·p interpolation between the k-points): 1.7 min on 4 vCPUs (Intel Xeon).", "r²SCAN+rVV10 single point with independent-particle optics (8 atoms, 225 k-points, 1 k-point for the optics, 26 empty bands): 79 s on 4 vCPUs (Intel Xeon).", "Together these used 33 vCPU-minutes."]}}